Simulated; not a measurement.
{"formula": "PuIrH3", "space_group": "P-1", "property": "refractive index and optical absorption", "method": {"name": "r²SCAN by independent particles, moved to HSE06's gap, without excitons, local fields, phonons or spin–orbit coupling", "program": "dft", "known_error": "In our test on PbTe, whose gap spin–orbit coupling nearly closes, this method falsely made it a solar cell of 28% efficiency."}, "notes": ["Spin–orbit coupling, which is left out, splits a partly filled f shell, and may change the gap and this spectrum markedly.", "The onsets share the error of HSE06's gap. We have no test on such magnets, and in our tests on four magnetic dioxides of actinides HSE06 missed the measured gap by 0.3 eV on average.", "Coordinates of k are in the reciprocal axes of the conventional cell.", "The remaining notes are on the crystal's structure and ground state.", "A partly filled 5f shell has several states in r²SCAN, and a calculation can end in one that is up to 0.1 eV per atom above the lowest, with another gap and another ranking of the magnetic orders. An order of the 5f electrons can distort a crystal far more here than it really does: in our tests it strained a cubic one by 3.5%.", "r²SCAN puts the filled 5f levels of plutonium too high and the empty ones too low, so the real gap may be much wider than r²SCAN's.", "r²SCAN can choose the wrong magnetic order, or give one to a crystal that really has none."], "caution": "Some of these results are doubtful; see the notes after them.", "values": {"refractive_index_at_long_wavelengths": 4.48, "electronic_permittivity": 20.1, "refractive_index_at_589_nm": 4.25, "refractive_index_at_589_nm_by_polarisation": {"at 27° from a": 3.63, "at 41° from b": 3.76, "at 46° from c": 5.19}, "birefringence_at_long_wavelengths": 0.965, "birefringence_at_589_nm": 1.561, "abbe_number": null, "onset_of_direct_absorption_at_1_per_μm_eV": 0.83, "onset_above_band_gap_eV": 0.25, "onset_of_direct_absorption_at_10_per_μm_eV": 1.03, "direct_absorption_at_589_nm_per_μm": 42, "efficiency_of_an_ideal_solar_cell_0.5_μm_thick_by_direct_absorption_percent": 14.9}, "structure": {"cell": {"a": 6.086, "b": 6.167, "c": 6.181, "alpha": 95.71, "beta": 103.17, "gamma": 103.34}, "sites": [["Pu", "2i", 0.2414, 0.0582, 0.3105], ["Pu", "2i", 0.2459, 0.5676, 0.8142], ["Ir", "2i", 0.3366, 0.583, 0.3335], ["Ir", "2i", 0.341, 0.0849, 0.836], ["H", "2i", 0.1295, 0.3988, 0.4111], ["H", "2i", 0.1298, 0.6614, 0.1527], ["H", "2i", 0.1335, 0.9056, 0.9145], ["H", "2i", 0.1344, 0.1614, 0.653], ["H", "2i", 0.3378, 0.3787, 0.1284], ["H", "2i", 0.3403, 0.7885, 0.5389]], "relaxed_in": "r²SCAN", "starting_structure": "a calculated one from the Alexandria database"}, "ground_state": {"method": "r²SCAN", "program": "dft", "energy_above_hull_meV_per_atom": 0, "magnetic_order": "ferromagnetic", "kind_of_order_is_decided_in_this_method": false}, "notes_on_the_results": {"notes": ["Spin–orbit coupling takes much of r²SCAN's gap, so this spectrum, which lacks it, may be far from the real one.", "Every transition is moved up by 0.62 eV, which makes the least direct gap 0.81 eV, as in HSE06. The band gap in HSE06 is 0.58 eV, and without phonons nothing is absorbed between the two.", "The transition across r²SCAN's least direct gap, at a point near k = (0.06, 0.22, 0.4), is weak: its Kane energy 2|p|²/m is 0.10 eV, as a mean over polarisations. The first transition at that point whose mean Kane energy is 1 eV or more lies 1.40 eV higher.", "Some polarisation reaches 1 per μm at 0.81 eV, and at 0.96 eV all of them do, a spread of 0.15 eV. The first polarisation lies at 54° from b and the last at 40° from c, 83° apart.", "Up to 8 eV, the mean ε₂, smoothed by 0.1 eV, has peaks of 18 at 1.3 eV and 18 at 2.4 eV.", "Light of 589 nm lies above the direct gap, so the index there is the real part of a complex one, which we haven't tested and which can change fast with the wavelength. The mean index doesn't rise from 656 nm to 486, where it is 4.17 and 3.31, so it has no Abbe number.", "Sunlight (AM1.5G) offers 63.5 mA/cm² above the band gap of 0.58 eV, of which a film 500 nm thick on a mirror, with no reflection at its front, absorbs 53.1 by direct transitions. With only the radiative loss of a perfect absorber with that gap, a film's efficiency would be 14.9%. That is as uncertain as the absorption near the edge.", "The shift exceeds the gap that it corrects, so the strength of the absorption near the edge is uncertain. Where that absorption is strong, the index is uncertain too, even at long wavelengths. In a magnet one shift for all transitions is crude, and those within an ion's own shell, which colour many such crystals, are missing. With Pu, spin–orbit coupling could lower the edge by anything from almost nothing to about 1.2 eV, and no value from this spectrum is corrected for that. If p, d or f levels of Pu and Ir form a band edge, spin–orbit coupling mixes them, which can brighten a weak or forbidden transition, though not one that parity forbids, and can shrink the spread between polarisations. r²SCAN misplaces the f levels of Pu, so the transitions from or to them are unreliable.", "The remaining notes are on the crystal's structure and ground state.", "The crystal's relaxation began in space group Cmcm with 10 atoms in the primitive cell, and didn't keep that symmetry.", "The ground state's moments on plutonium are the spins alone, without the orbital moments that spin–orbit coupling brings. The real moments on plutonium, and their order, may be quite different, or they may vanish.", "The magnetic order is undecided, since the lowest states are too close to rank with confidence.", "The gap depends on the order: in r²SCAN and on the same k-points, another state, with opposed spins and no net moment, has a gap that is 0.11 eV wider."]}, "run_times": {"this_property": ["HSE06 single point with band energies, 4 runs (20 atoms, 36 k-points, spin-polarised): from 16 min (bands at 13 k-points) to 49 min (bands at 14 k-points) on 16 vCPUs (Intel Xeon), summing to 2.3 h.", "PBEsol+U single point, 2 runs (20 atoms, 18 k-points, spin-polarised): 20 s to 5.8 min each on 4 vCPUs (Intel Xeon).", "PBEsol+U search for the lowest filling of the orbitals (20 atoms, 18 k-points, spin-polarised, light settings): 4.4 min on 4 vCPUs (Intel Xeon).", "r²SCAN single point with independent-particle optics, with its SCF unconverged, 4 runs (20 atoms, 180 k-points, spin-polarised): from 4.1 min (1 k-point for the optics, 91 empty bands) to 13 min (120 empty bands) on 16 vCPUs (Intel Xeon), summing to 34 min.", "r²SCAN single point with independent-particle optics, 2 runs (20 atoms, 180 k-points, spin-polarised): 11 min (1 k-point for the optics, 91 empty bands) and 30 min (120 empty bands, k·p interpolation between the k-points) on 32 vCPUs (Intel Xeon).", "Together these used 68 vCPU-hours."]}}